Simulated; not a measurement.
{"formula": "InVO4", "space_group": "P2/c", "property": "surface energy and band edges", "of": {"face": "(0 0 1)", "termination": "O, with O at 0.77 Å beneath it as cut"}, "method": {"name": "r²SCAN on a slab, with HSE06 for the band edges that are marked so", "program": "dft", "known_error": "In our tests on ten faces, ionisation energies were on average 0.4 eV off in HSE06 and 0.8 in r²SCAN, and up to 1.1 and 1.7 too low (MgO), and seven faces' affinities 0.3 and 0.4 eV off on average, and up to 0.9 and 1.2; the surface energy is untested."}, "notes": ["The cut isn't flat, but goes round some atoms.", "The cut breaks 15.0 In–O (2.08 to 2.15 Å) and 7.5 V–O (2.10 Å) bonds per nm², for the two new faces together.", "The slab is bare and stoichiometric. A learned potential (PET-OMat) chose its cut and starting positions, from which r²SCAN relaxed it, with its middle held. A reconstruction may have been missed.", "The remaining notes are on the crystal's structure and ground state.", "A real form can lie above another if it is made at high pressure or temperature. DFT can also misrank two forms, as r²SCAN puts rutile above anatase, and hcp Co above bcc.", "The gap in r²SCAN is typically 20 to 30% too narrow, by our tests."], "caution": "Some of these results are doubtful; see the notes after them.", "structure": {"cell": {"a": 4.737, "b": 5.632, "c": 4.942, "beta": 92.15}, "sites": [["In", "2e", 0, 0.2005, 0.25], ["V", "2f", 0.5, 0.6809, 0.25], ["O", "4g", 0.2515, 0.1235, 0.611], ["O", "4g", 0.2897, 0.4032, 0.0441]], "relaxed_in": "r²SCAN", "starting_structure": "a calculated one from the Materials Project", "slab": {"atoms": 60, "thickness_A": 24.7, "surface_cell": {"a": 4.74, "b": 5.63, "gamma": 90.0}}}, "values": {"surface_energy_J_per_m2": 1.05, "ionisation_energy_eV": 8.5, "electron_affinity_eV": 6.52, "ionisation_energy_hse06_eV": 9.2, "electron_affinity_hse06_eV": 6.16, "gap_at_face_eV": 1.98, "tensile_surface_stress_averaged_over_directions_N_per_m": 1.4, "outer_atoms_move_out_from_slab_middle_A": {"O": -0.03}}, "ground_state": {"method": "r²SCAN", "program": "dft", "energy_above_hull_meV_per_atom": 57, "magnetic_order": "none"}, "notes_on_the_results": {"notes": ["Relaxing moves O atoms by up to 1.2 Å, so the values are of a face that has rearranged, and may no longer end as it was cut.", "Another cut of this face gives 1.07 J/m².", "The remaining notes are on the crystal's structure and ground state.", "The crystal lies 57 meV per atom above another structure of this formula, a measured one (COD 2106117) in space group Cmcm."]}, "run_times": {"this_property": ["The learned potential PET-OMat, first guess at the structure, which DFT may not use (12 atoms): 12 s on 4 vCPUs (AMD EPYC).", "The learned potential PET-OMat, screening and relaxations of candidate slabs, 3 runs (at most 128 atoms): from 1.8 min (1 face) to 8.5 min (14 faces) on 16 vCPUs (AMD EPYC), summing to 13 min.", "r²SCAN relaxation in a fixed cell, 10 runs (cell with vacuum): from 10 s (24 atoms, 16 k-points, 6 steps) to 35 s (60 atoms, 12 k-points, 10 steps) on 16 vCPUs (AMD EPYC), summing to 3.6 min.", "r²SCAN single point, 10 runs: from 9 s (12 atoms, 100 k-points) to 27 s (48 atoms, 4 k-points, cell with vacuum) on 4 vCPUs (AMD EPYC), summing to 2.7 min.", "r²SCAN single point, 8 runs (cell with vacuum): from 10 s (36 atoms, 20 k-points) to 27 s (60 atoms, 20 k-points) on 16 vCPUs (AMD EPYC), summing to 2.2 min.", "r²SCAN single point with band energies, 5 runs (cell with vacuum): from 20 s (36 atoms, 25 k-points, bands at 38 k-points) to 53 s (60 atoms, 20 k-points, bands at 38 k-points) on 16 vCPUs (AMD EPYC), summing to 3.0 min.", "r²SCAN single point with band energies, 2 runs (12 atoms, bands at 1 k-point): 6 s (54 k-points) and 7 s (72 k-points) on 4 vCPUs (AMD EPYC).", "HSE06 single point with band energies (12 atoms, 72 k-points, bands at 2 k-points): 21 s on 16 vCPUs (AMD EPYC).", "HSE06 single point, 5 runs (cell with vacuum): from 60 s (24 atoms, 9 k-points) to 5.9 min (36 atoms, 9 k-points) on 16 vCPUs (AMD EPYC), summing to 18 min.", "Together these used 11 vCPU-hours.", "These runs were for 5 cuts of its faces together."]}}